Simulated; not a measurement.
{"series": "Selective deposition: each precursor on bare Co(0001)", "what_changes": "the precursor", "about": "These values are gathered from the members' own records, and the series may have further members that aren't given here. A pair of members is compared in the methods that have both. The methods disagree on it if two put it in opposite orders, each by more than any stated margin, and it's otherwise too close to tell if one is within that margin. Signs are counted likewise. A percentage is null where the mean size is within the margin. Agreement between methods doesn't show that they're right.", "quantities": [{"quantity": "the whole molecule's adsorption energy, in eV", "methods_and_checks": ["Plane-wave PAW DFT on slabs in the DFT code. Learned potentials proposed the structures, r²SCAN+rVV10 converged them, and any other method is a single point on those. Energies have no zero-point terms. The fastest of the searched reactions is taken for each member, by transition-state theory at 250 °C and 10 Pa, so its sort can change along the series. No rate can exceed the gas's collisions with a site. A star marks what is bound to the surface, and an amorphous face is one small patch, whose sites may not be typical. A product can fall back until its by-product leaves, or until a further step uses it up, which is assumed to take a second. An H atom that splits off an arriving molecule on a metal is assumed not to return. This method's transition states missed our check against measurements: r²SCAN+rVV10 put 18 of 19, mostly of small molecules on silicon and metals, lower against the gas than experiments do, and was off by 0.38 eV on average (76% of their mean size, or 3.7 decades in a rate at 250 °C), and rev-vdW-DF2 by 0.30 eV (59%). A second check judged r²SCAN+rVV10's mean errors by pass marks that we fixed beforehand. Its measurements are mostly of small molecules, and its desorptions mostly of weakly bound ones, near 200 K. The 55 free-energy barriers to desorption from metals were 22% off, mostly too high, which passes, but is no better than guessing one value for all (rev-vdW-DF2 was 30% off, mostly too low, and misses). Without Au and Ag r²SCAN+rVV10's error is 32%, which would miss. The 31 on bare oxides and graphite were 18% off, which passes (rev-vdW-DF2 was 29% off, and misses). The 20 prefactors of desorption were 1.5 decades off, mostly too high, which only just passes, but is no better than guessing one value for all. The 16 free-energy barriers to a first reaction on metals were 26% off, mostly too low, which misses (rev-vdW-DF2 was 26% off, mostly too low, and misses). The 14 free-energy barriers to a layer's decomposition on metals were 51% off, mostly too high, which misses, and is no better than guessing one value for all (rev-vdW-DF2 was 50% off, and misses). The worst was four times too high, in a perfect layer that left its fragments no free site, and 3 more layers gave no value. The 10 chances that a precursor reacts at a collision were 4.2 decades off, too high in 8, which misses, and is no better than guessing one value for all (rev-vdW-DF2 was 4.0 decades off, too high in 8, and misses). About half of those references are our estimates from the dose that saturates a face, whereas the calculation is for its best site. The 12 chances that H₂ or CH₄ reacts at a collision with a metal were 1.6 decades off, too high in 12, which passes (rev-vdW-DF2 was 1.0 decades off, too high in 10, and passes). The 43 full layers' densities were 27% off, which misses. On metals the outcome was right for 42 of 43 molecules that react on heating, and 18 of 27 that leave whole, which misses. Another 5 of its slowest cases hadn't ended. No rate was checked for a precursor of Mo, Ru or Hf, on a native oxide, or for any precursor on a layer. These are calculated steps on ideal slabs, and no forecast of whether or where a film grows, even where the methods agree. A rule that we built on such steps called 22 of 50 published cases of selective deposition rightly (44%), where always saying “no selectivity” gets 25."], "members": [{"member": "AlMe₂(OiPr) [isopropoxodimethylaluminium]", "r²SCAN+rVV10": -1.88, "rev-vdW-DF2": -1.55, "optB88-vdW": -1.69}, {"member": "AlMe₃ [trimethylaluminium]", "note": "The bound molecule has a bond far longer than in the gas (Al–C, by 27%), so it's only loosely called whole. The search for poses also met a reacted state (AlMe₃ → AlCH₃* + CH₃* + CH₃*) at about -2.4 eV in r²SCAN+rVV10, below the bound molecule and every product on the surface that is given. No path to it is given, so the molecule may be held more firmly than these values and rates suggest.", "r²SCAN+rVV10": -1.56, "rev-vdW-DF2": -1.35, "optB88-vdW": -1.27}, {"member": "CCTBA [dicobalt hexacarbonyl tert-butylacetylene]", "note": "Its cell is the wider one.", "r²SCAN+rVV10": -4.59, "rev-vdW-DF2": -4.37, "optB88-vdW": -4.0}, {"member": "Co(CO)₃(NO) [tricarbonyl(nitrosyl)cobalt]", "r²SCAN+rVV10": -2.68, "rev-vdW-DF2": -2.57, "optB88-vdW": -2.52}, {"member": "Co(iPr-amd)₂ [bis(N,N'-diisopropylacetamidinato)cobalt]", "note": "Its cell is the wider one. The bound molecule has a bond far longer than in the gas (Co–N, by 31%), so it's only loosely called whole.", "r²SCAN+rVV10": -3.04, "rev-vdW-DF2": -2.78, "optB88-vdW": -3.03}, {"member": "CoCp(CO)₂ [dicarbonyl(cyclopentadienyl)cobalt]", "r²SCAN+rVV10": -2.72, "optB88-vdW": -2.44}, {"member": "CoCp₂ [bis(cyclopentadienyl)cobalt]", "note": "The bound molecule comes within 2.1 Å of its periodic image, so its energy includes that contact. The bound molecule has a bond far longer than in the gas (Co–C, by 62%), so it's only loosely called whole. Its binding, and the barriers that count from it, are those of a molecule that has already opened or partly come apart.", "r²SCAN+rVV10": -1.87, "optB88-vdW": -1.39}, {"member": "Hf(MeCp)₂Me(OMe) [methoxo(methyl)bis(methylcyclopentadienyl)hafnium]", "note": "Its cell is the wider one.", "r²SCAN+rVV10": -1.61, "rev-vdW-DF2": -1.25, "optB88-vdW": -1.31}, {"member": "Hf(MeCp)₂Me₂ [dimethylbis(methylcyclopentadienyl)hafnium]", "note": "Its cell is the wider one.", "r²SCAN+rVV10": -1.55, "rev-vdW-DF2": -1.18}, {"member": "Hf(NEtMe)₄ [tetrakis(ethylmethylamido)hafnium]", "note": "Its cell is the wider one.", "r²SCAN+rVV10": -2.61, "rev-vdW-DF2": -2.08, "optB88-vdW": -2.28}, {"member": "Hf(NO₃)₄ [tetrakis(nitrato)hafnium]", "note": "The search for poses also met a reacted state (Hf(NO₃)₄ → HfN₄O₁₁* + O*) at about -9.1 eV in r²SCAN+rVV10, below the bound molecule and every product on the surface that is given. No path to it is given, so the molecule may be held more firmly than these values and rates suggest.", "r²SCAN+rVV10": -2.66, "rev-vdW-DF2": -2.06, "optB88-vdW": -2.33}, {"member": "Hf(OiPr)₄ [tetraisopropoxohafnium]", "note": "Its cell is the wider one.", "r²SCAN+rVV10": -2.63, "rev-vdW-DF2": -1.96, "optB88-vdW": -2.24}, {"member": "HfCl₄ [hafnium tetrachloride]", "r²SCAN+rVV10": -2.2, "rev-vdW-DF2": -1.86, "optB88-vdW": -1.86}, {"member": "HfCp(OMe)₃ [(cyclopentadienyl)trimethoxohafnium]", "note": "The bound molecule comes within 2.7 Å of its periodic image, so its energy includes that contact.", "r²SCAN+rVV10": -2.08, "rev-vdW-DF2": -1.53, "optB88-vdW": -1.73}, {"member": "HfCpCl₃ [trichloro(cyclopentadienyl)hafnium]", "r²SCAN+rVV10": -2.18, "rev-vdW-DF2": -1.74, "optB88-vdW": -1.71}, {"member": "HfCp₂Cl₂ [dichlorobis(cyclopentadienyl)hafnium]", "note": "The bound molecule comes within 2.3 Å of its periodic image, so its energy includes that contact. The bound molecule has a bond far longer than in the gas (Hf–C, by 94%), so it's only loosely called whole. Its binding, and the barriers that count from it, are those of a molecule that has already opened or partly come apart.", "r²SCAN+rVV10": -1.78, "rev-vdW-DF2": -1.71, "optB88-vdW": -1.59}, {"member": "HfCp₂Me₂ [bis(cyclopentadienyl)dimethylhafnium]", "r²SCAN+rVV10": -1.33, "rev-vdW-DF2": -1.01, "optB88-vdW": -1.05}, {"member": "HfI₄ [hafnium tetraiodide]", "r²SCAN+rVV10": -4.34, "optB88-vdW": -3.86}, {"member": "Mo(CO)₆ [hexacarbonylmolybdenum]", "note": "The search for poses also met a reacted state (Mo(CO)₆ → MoC₅O₅* + CO*) at about -4.1 eV in r²SCAN+rVV10, below the bound molecule and every product on the surface that is given. No path to it is given, so the molecule may be held more firmly than these values and rates suggest.", "r²SCAN+rVV10": -2.74, "rev-vdW-DF2": -2.52, "optB88-vdW": -2.38}, {"member": "Mo(MeCp)(CO)₂(NO) [dicarbonyl(methylcyclopentadienyl)(nitrosyl)molybdenum]", "r²SCAN+rVV10": -3.25, "rev-vdW-DF2": -3.07, "optB88-vdW": -2.96}, {"member": "Mo(NMe₂)₄ [tetrakis(dimethylamido)molybdenum]", "note": "The bound molecule comes within 2.6 Å of its periodic image, so its energy includes that contact.", "r²SCAN+rVV10": -2.93, "rev-vdW-DF2": -2.51, "optB88-vdW": -2.7}, {"member": "Mo(NtBu)₂(NMe₂)₂ [bis(tert-butylimido)bis(dimethylamido)molybdenum]", "note": "Its cell is the wider one.", "r²SCAN+rVV10": -2.84, "rev-vdW-DF2": -2.19, "optB88-vdW": -2.33}, {"member": "Mo(cht)(CO)₃ [tricarbonyl(cycloheptatriene)molybdenum]", "r²SCAN+rVV10": -2.88, "optB88-vdW": -2.45}, {"member": "MoCl₅ [molybdenum pentachloride]", "note": "The bound molecule has a bond far longer than in the gas (Mo–Cl, by 22%), so it's only loosely called whole.", "r²SCAN+rVV10": -4.72, "rev-vdW-DF2": -3.93, "optB88-vdW": -3.9}, {"member": "MoCp₂H₂ [bis(cyclopentadienyl)dihydridomolybdenum]", "note": "The bound molecule comes within 2.6 Å of its periodic image, so its energy includes that contact. The bound molecule has a bond far longer than in the gas (Mo–C, by 74%), so it's only loosely called whole. Its binding, and the barriers that count from it, are those of a molecule that has already opened or partly come apart.", "r²SCAN+rVV10": -2.04, "rev-vdW-DF2": -2.06, "optB88-vdW": -2.01}, {"member": "MoF₆ [molybdenum hexafluoride]", "r²SCAN+rVV10": -1.83, "rev-vdW-DF2": -1.21, "optB88-vdW": -1.43}, {"member": "MoOF₄ [tetrafluorooxomolybdenum]", "note": "The bound molecule has a bond far longer than in the gas (Mo–O, by 23%), so it's only loosely called whole.", "r²SCAN+rVV10": -1.82, "rev-vdW-DF2": -1.09, "optB88-vdW": -1.2}, {"member": "MoO₂Br₂ [dibromodioxomolybdenum]", "note": "The bound molecule has a bond far longer than in the gas (Mo–Br, by 21%), so it's only loosely called whole.", "r²SCAN+rVV10": -3.11, "rev-vdW-DF2": -2.57}, {"member": "MoO₂Cl₂ [dichlorodioxomolybdenum]", "r²SCAN+rVV10": -2.76, "rev-vdW-DF2": -2.22, "optB88-vdW": -2.23}, {"member": "Ru(EtCp)(NC₄H₄) [(ethylcyclopentadienyl)(pyrrolyl)ruthenium]", "note": "The bound molecule comes within 2.3 Å of its periodic image, so its energy includes that contact. The bound molecule has a bond far longer than in the gas (Ru–C, by 97%), so it's only loosely called whole. Its binding, and the barriers that count from it, are those of a molecule that has already opened or partly come apart.", "r²SCAN+rVV10": -2.86, "rev-vdW-DF2": -2.74, "optB88-vdW": -2.78}, {"member": "Ru(EtCp)(dmpd) [(2,4-dimethylpentadienyl)(ethylcyclopentadienyl)ruthenium]", "note": "The lowest pose, at -2.00 eV in r²SCAN+rVV10, has one of the molecule's own bonds open. It isn't taken as the bound molecule, as a reaction's path opens such a bond on its way. That can be easy, and a molecule that settles in that pose is held more firmly, and may face higher barriers, than is given. No result was reached for scission of its Ru–EtCp bond, which might be fast.", "r²SCAN+rVV10": -1.24, "rev-vdW-DF2": -1.0, "optB88-vdW": -1.16}, {"member": "Ru(EtCp)₂ [bis(ethylcyclopentadienyl)ruthenium]", "note": "The bound molecule comes within 2.6 Å of its periodic image, so its energy includes that contact. The lowest pose, at -1.28 eV in r²SCAN+rVV10, has one of the molecule's own bonds open. It isn't taken as the bound molecule, as a reaction's path opens such a bond on its way. That can be easy, and a molecule that settles in that pose is held more firmly, and may face higher barriers, than is given.", "r²SCAN+rVV10": -1.3, "rev-vdW-DF2": -1.02, "optB88-vdW": -1.13}, {"member": "Ru(acac)₂(CO)₂ [bis(acetylacetonato)dicarbonylruthenium]", "note": "Its cell is the wider one. The bound molecule comes within 2.4 Å of its periodic image, so its energy includes that contact. The bound molecule has a bond far longer than in the gas (Ru–O, by 110%), so it's only loosely called whole. Its binding, and the barriers that count from it, are those of a molecule that has already opened or partly come apart.", "r²SCAN+rVV10": -2.32, "rev-vdW-DF2": -1.78, "optB88-vdW": -1.7}, {"member": "Ru(chd)(CO)₃ [tricarbonyl(1,3-cyclohexadiene)ruthenium]", "r²SCAN+rVV10": -2.82, "rev-vdW-DF2": -2.6, "optB88-vdW": -2.42}, {"member": "Ru(cymene)(chd) [(1,3-cyclohexadiene)(p-cymene)ruthenium]", "note": "Its cell is the wider one. The lowest pose, at -2.58 eV in r²SCAN+rVV10, has one of the molecule's own bonds open. It isn't taken as the bound molecule, as a reaction's path opens such a bond on its way. That can be easy, and a molecule that settles in that pose is held more firmly, and may face higher barriers, than is given. No result was reached for scission of one of its C–H bonds, which might be fast. No result was reached for scission of its Ru–cymene bond, which might be fast.", "r²SCAN+rVV10": -1.5, "rev-vdW-DF2": -1.15, "optB88-vdW": -1.21}, {"member": "Ru(dmbd)(CO)₃ [tricarbonyl(2,3-dimethylbutadiene)ruthenium]", "r²SCAN+rVV10": -2.81, "rev-vdW-DF2": -2.55, "optB88-vdW": -2.42}, {"member": "Ru(dmpd)₂ [bis(2,4-dimethylpentadienyl)ruthenium]", "note": "Its cell is the wider one. The lowest pose, at -2.34 eV in r²SCAN+rVV10, has one of the molecule's own bonds open. It isn't taken as the bound molecule, as a reaction's path opens such a bond on its way. That can be easy, and a molecule that settles in that pose is held more firmly, and may face higher barriers, than is given.", "r²SCAN+rVV10": -1.35, "rev-vdW-DF2": -0.99}, {"member": "Ru(tmm)(CO)₃ [tricarbonyl(trimethylenemethane)ruthenium]", "note": "The bound molecule has a bond far longer than in the gas (Ru–C, by 59%), so it's only loosely called whole. Its binding, and the barriers that count from it, are those of a molecule that has already opened or partly come apart.", "r²SCAN+rVV10": -3.01, "rev-vdW-DF2": -2.67}, {"member": "RuCpEt(CO)₂ [dicarbonyl(cyclopentadienyl)(ethyl)ruthenium]", "r²SCAN+rVV10": -2.29, "rev-vdW-DF2": -2.0, "optB88-vdW": -1.93}, {"member": "Ta(NMe₂)₅ [pentakis(dimethylamido)tantalum]", "note": "The bound molecule comes within 2.8 Å of its periodic image, so its energy includes that contact.", "r²SCAN+rVV10": -1.41, "rev-vdW-DF2": -1.18, "optB88-vdW": -1.48}, {"member": "Ti(NMe₂)₄ [tetrakis(dimethylamido)titanium]", "note": "The bound molecule comes within 2.2 Å of its periodic image, so its energy includes that contact.", "r²SCAN+rVV10": -2.25, "rev-vdW-DF2": -1.79, "optB88-vdW": -1.93}, {"member": "TiCl₄ [titanium tetrachloride]", "r²SCAN+rVV10": -2.69, "rev-vdW-DF2": -2.35, "optB88-vdW": -2.33}, {"member": "WCl₅ [tungsten pentachloride]", "r²SCAN+rVV10": -4.16, "rev-vdW-DF2": -3.77, "optB88-vdW": -3.7}, {"member": "WF₆ [tungsten hexafluoride]", "r²SCAN+rVV10": -0.83, "rev-vdW-DF2": -0.18, "optB88-vdW": -0.32}, {"member": "Zr(NMe₂)₄ [tetrakis(dimethylamido)zirconium]", "note": "The bound molecule comes within 2.5 Å of its periodic image, so its energy includes that contact.", "r²SCAN+rVV10": -2.76, "rev-vdW-DF2": -2.36, "optB88-vdW": -2.58}]}, {"quantity": "the energy of the fastest reaction's top, from the reactants, in eV"}, {"quantity": "the fastest reaction's effective free-energy barrier G at 250 °C and 10 Pa, in eV, such that its rate for a site is (kT/h) exp(−G/kT)"}, {"quantity": "the fastest reaction's barrier from the bound molecule, in eV"}]}